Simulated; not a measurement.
{"formula": "Zn2SnSiP4", "space_group": "I-4", "property": "Bader charges", "method": {"name": "r²SCAN, with Bader's analysis of the density", "program": "our DFT code", "known_error": "In our tests on over 100 crystals, our DFT code's and VASP's mean charges of an element differed by 0.01 e in the median, and by about 0.3 e at most, in perchlorates, where our DFT code's match a calculation with all the electrons."}, "notes": ["A Bader charge is not an oxidation state: in a salt it's usually smaller, and in an alloy it also counts how the atoms share the space.", "Our own script averages the atoms' charges, and gives any maximum of the density on a bond between two like atoms of a non-metal or metalloid to those atoms.", "The values leave out spin–orbit coupling.", "The remaining notes are on the crystal's structure and ground state.", "The gap in r²SCAN is typically 20 to 30% too narrow, by our tests."], "values": {"mean_charges_e": {"Zn": 0.67, "Sn": 1.05, "Si": 2.1, "P": -1.12}, "mean_basin_volumes_Å3": {"Zn": 14.6, "Sn": 21.3, "Si": 9.0, "P": 26.5}}, "structure": {"cell": {"a": 5.512, "c": 10.902}, "sites": [["Zn", "2a", 0, 0, 0], ["Zn", "2c", 0, 0.5, 0.25], ["Sn", "2b", 0, 0, 0.5], ["Si", "2d", 0, 0.5, 0.75], ["P", "8g", 0.2284, 0.2482, 0.8667]], "relaxed_in": "r²SCAN", "starting_structure": "a calculated one from the Open Quantum Materials Database"}, "ground_state": {"method": "r²SCAN", "program": "our DFT code", "energy_above_hull_meV_per_atom": 9, "magnetic_order": "none"}, "run_times": {"this_property": ["Our DFT code, r²SCAN single point with Bader charges (8 atoms, 245 k-points): 16 s on 4 vCPUs (AMD EPYC)."]}}